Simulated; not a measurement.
{"formula": "MgHg2S3", "space_group": "Imm2", "property": "surface energy and band edges", "of": {"face": "(0 1 0)", "termination": "HgS, with MgS at 2.01 Å beneath it as cut"}, "method": {"name": "r²SCAN+rVV10 on a slab, with HSE06 for the band edges that are marked so", "program": "dft", "known_error": "In our tests on ten faces, ionisation energies were on average 0.4 eV off in HSE06 and 0.8 in r²SCAN, and up to 1.1 and 1.7 too low (MgO), and seven faces' affinities 0.3 and 0.4 eV off on average, and up to 0.9 and 1.2; the surface energy is untested."}, "notes": ["The cut breaks 8.4 Hg–S (2.55 Å) bonds per nm², for the two new faces together.", "The slab is bare and stoichiometric. A learned potential (PET-OMat) chose its cut and starting positions, from which r²SCAN+rVV10 relaxed it, with its middle held. A reconstruction may have been missed.", "The values leave out spin–orbit coupling.", "The remaining notes are on the crystal's structure and ground state.", "Without spin–orbit coupling, a narrow gap in r²SCAN+rVV10 of a compound of Sb, Te, Hg or Tl can be too wide as well as too narrow."], "structure": {"cell": {"a": 4.125, "b": 12.313, "c": 5.781}, "sites": [["Mg", "2a", 0, 0, 0], ["Hg", "4d", 0, 0.3348, 0.0057], ["S", "2b", 0, 0.5, 0.2739], ["S", "4d", 0, 0.161, 0.2455]], "relaxed_in": "r²SCAN+rVV10", "starting_structure": "a calculated one from the Alexandria database", "slab": {"atoms": 24, "thickness_A": 24.6, "surface_cell": {"a": 4.13, "b": 5.78, "gamma": 90.0}}}, "values": {"surface_energy_J_per_m2": 0.39, "ionisation_energy_eV": 6.34, "electron_affinity_eV": 5.41, "ionisation_energy_hse06_eV": 6.7, "electron_affinity_hse06_eV": 5.16, "gap_at_face_eV": 0.93, "tensile_surface_stress_averaged_over_directions_N_per_m": 0.0, "outer_atoms_move_out_from_slab_middle_A": {"S": 0.16, "Hg": -0.53}}, "ground_state": {"method": "r²SCAN+rVV10", "program": "dft", "energy_above_hull_meV_per_atom": 54, "magnetic_order": "none"}, "run_times": {"this_property": ["The learned potential PET-OMat, first guess at the structure, which DFT may not use (6 atoms): 8 s on 4 vCPUs (Intel Xeon).", "The learned potential PET-OMat, screening and relaxations of candidate slabs, 3 runs (at most 128 atoms): from 27 s (1 face) to 3.5 min (14 faces) on 16 vCPUs, summing to 5.1 min.", "r²SCAN+rVV10 relaxation in a fixed cell (18 atoms, 24 k-points, cell with vacuum, 4 steps): 44 s on 4 vCPUs (AMD EPYC).", "r²SCAN+rVV10 relaxation in a fixed cell, 5 runs (cell with vacuum): from 21 s (24 atoms, 24 k-points, 6 steps) to 3.3 min (48 atoms, 8 k-points, 13 steps) on 16 vCPUs (AMD EPYC), summing to 7.0 min.", "r²SCAN+rVV10 single point, 7 runs: from 17 s (6 atoms, 210 k-points) to 43 s (30 atoms, 6 k-points, cell with vacuum) on 4 vCPUs, summing to 3.2 min.", "r²SCAN+rVV10 single point, 5 runs (cell with vacuum): from 30 s (48 atoms, 6 k-points) to 1.7 min (72 atoms, 15 k-points) on 16 vCPUs (AMD EPYC), summing to 4.3 min.", "r²SCAN+rVV10 single point with band energies, 3 runs (cell with vacuum): from 39 s (24 atoms, 35 k-points, bands at 33 k-points) to 2.9 min (72 atoms, 15 k-points, bands at 18 k-points) on 16 vCPUs (AMD EPYC), summing to 4.6 min.", "r²SCAN+rVV10 single point with band energies (6 atoms, 135 k-points, bands at 1 k-point): 9 s on 4 vCPUs (Intel Xeon).", "HSE06 single point (6 atoms, 135 k-points): 14 s on 16 vCPUs (AMD EPYC).", "HSE06 single point, 2 runs (cell with vacuum): 3.6 min (18 atoms, 12 k-points) and 10 min (30 atoms, 6 k-points) on 16 vCPUs (AMD EPYC).", "HSE06 single point, unfinished (48 atoms, 6 k-points, cell with vacuum): 5.0 h on 16 vCPUs (AMD EPYC).", "Together these used 90 vCPU-hours.", "These runs were for 3 cuts of its faces together."]}}